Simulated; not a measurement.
{"formula": "LiAgBr2", "space_group": "P-4m2", "property": "electric field gradients and quadrupole couplings", "method": {"name": "r²SCAN+rVV10", "program": "dft", "known_error": "In our tests on 74 crystals, 83 quadrupole couplings of various elements lay typically 10% from the measured ones, and within 25% four times in five, though small ones can be far off."}, "notes": ["The gradients are for atoms at rest. Vzz is the tensor's principal value of largest size. A coupling is the size of eQVzz/h, for the isotope's tabulated quadrupole moment Q (Stone, IAEA, INDC(NDS)-0833, 2021).", "The remaining notes are on the crystal's structure and ground state.", "r²SCAN+rVV10 puts Cu's and Ag's filled d levels too high, so such a compound's gap is typically 1 to 2 eV too narrow, and can close."], "structure": {"cell": {"a": 4.237, "c": 5.995}, "sites": [["Li", "1a", 0, 0, 0], ["Ag", "1c", 0.5, 0.5, 0.5], ["Br", "2g", 0, 0.5, 0.2254]], "relaxed_in": "r²SCAN+rVV10", "starting_structure": "a calculated one from the Open Quantum Materials Database"}, "values": {"sites": {"Li": {"Vzz_1e21_V_per_m2": 0.025, "asymmetry": 0.0, "isotope": "7Li", "quadrupole_coupling_size_MHz": 0.025, "highest_NQR_line_MHz": 0.012}, "Ag": {"Vzz_1e21_V_per_m2": -1.8, "asymmetry": 0.0}, "Br": {"Vzz_1e21_V_per_m2": -6.24, "asymmetry": 0.56, "Vzz_axis": "at right angles to c", "isotope": "79Br", "quadrupole_coupling_size_MHz": 46.6, "highest_NQR_line_MHz": 24.5}}}, "ground_state": {"method": "r²SCAN+rVV10", "program": "dft", "energy_above_hull_meV_per_atom": 48, "magnetic_order": "none"}, "notes_on_the_results": {"notes": ["By Löwdin's projections, Br's p orbital along the axis of Vzz holds 1.92 electrons, and the two across it 1.87 each on average. These counts move charge from anions to cations, so they compare only between sites with like neighbours, and to about 0.03 electron. In our tests an imbalance of under 0.2 electron followed the gradient poorly."]}, "run_times": {"this_property": ["r²SCAN+rVV10 single point with electric field gradients (4 atoms, 392 k-points): 10 s on 4 vCPUs (Intel Xeon).", "r²SCAN+rVV10 single point (4 atoms, 392 k-points): 13 s on 4 vCPUs (Intel Xeon).", "Together these used 92 vCPU-seconds."]}}